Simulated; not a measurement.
{"formula": "CaAgP", "space_group": "P-62m", "property": "point defect", "of": {"defect": "Si on P's site", "site": ["P", "1a", 0, 0, 0]}, "method": {"name": "r²SCAN supercell at one k-point, searched from several starting structures in PBEsol, corrected for its size, and set against HSE06's band edges", "program": "VASP 6.6.1, with our DFT code for the band edges and the permittivity, and pydefect 0.10.1 for the correction", "known_error": "Twenty-four acceptors' levels were 0.26 eV from measured ones on average, and mostly too deep; formation energies were 0.5 eV off for Schottky and Frenkel pairs, nearly all in halides, and a like calculation of neutral oxygen vacancies was 0.8 eV off; those tests had no host whose gap r²SCAN closes."}, "caution": "Some of these results are doubtful; see the notes after them.", "structure": {"cell": {"a": 7.031, "c": 4.184}, "sites": [["Ca", "3f", 0.4119, 0, 0], ["Ag", "3g", 0.7482, 0, 0.5], ["P", "1a", 0, 0, 0], ["P", "2d", "1/3", "2/3", 0.5]], "relaxed_in": "r²SCAN", "starting_structure": "a measured one from the Crystallography Open Database"}, "values": {"host_band_gap_eV": 0.15, "stable_charges": [0, -1], "transition_levels": [{"charges": "0/-1", "above_valence_band_eV": 0.02, "below_conduction_band_eV": 0.13, "kind": "shallow acceptor"}], "formation_energy_with_fermi_level_at_valence_band_top_eV": {"0": 0.62, "-1": 0.65}, "formation_energy_with_fermi_level_in_mid_gap_eV": 0.57, "growth_for_these_energies": {"favours_the_defect": "most", "chemical_potentials_from_elements_at_0_K_eV": {"Si": -0.54, "P": -1.13}, "in_equilibrium_with": ["elemental Ag", "solid Ca₄P₃ (structure by analogy)", "solid Ca₄SiP₄ from the Materials Project"]}}, "ground_state": {"method": "r²SCAN", "program": "our DFT code", "energy_above_hull_meV_per_atom": 0, "magnetic_order": "none"}, "notes_on_the_results": {"notes": ["Charges from +1 to −1 were calculated, in a supercell of 54 atoms whose images lie 10.9 Å apart. There, at one mean-value k-point, away from Γ, VASP relaxed nine defect structures with PBEsol, and then, with r²SCAN, the best at each charge that the defect held. A relaxation stops, often at its first step in the second functional, once it is predicted to gain under 4 meV more in the first or 8 meV in the second, and that gain is counted. One that runs out of steps may have up to 50 meV left. The size correction (after Kumagai and Oba) uses a static permittivity of 18 to 25 by axis, from our DFT code's perturbation theory with r²SCAN. That functional gives this crystal next to no gap, so the permittivity is a rough one, from a coarse k-mesh that avoids the points of high symmetry. Of two sites it is on the one that is lowest at a charge of −1, by 0.59 eV in PBEsol. Its other charges were started only there, and on another site its levels may differ.", "Aligned by the mean electrostatic potential, HSE06's valence-band top lies 0.21 eV below r²SCAN's, and its conduction-band bottom 0.06 eV below r²SCAN's, whose gap is 0.01 eV with the supercell's settings. Since its bands meet or nearly do, r²SCAN's edges needn't be the same states as HSE06's, so whatever rests on them is rough. Unless it is said below, a deep level stays put while those edges move, so its depth changes by that edge's shift.", "The level (0/−1) is shallow: no deeper state of its hole was found by a search that began in PBEsol, and a hydrogen-like model with a calculated band mass of 0.68 free-electron masses binds it by roughly 0.023 eV.", "At a charge of −1, it has 6 Ag at 2.66 Å and 3 Ca at 2.95 to 2.98 Å, where P had 6 Ag at 2.74 Å and 3 Ca at 2.90 Å.", "With so narrow a gap in r²SCAN the bands are far from parabolic, so the band mass is rough, and so is a shallow level's depth. Only the nearest neighbours are listed, so longer bonds may be left out.", "The remaining notes are on the crystal's structure and ground state.", "The ground state's bands, in r²SCAN, touch or overlap only slightly, and that functional can close a real gap."]}, "run_times": {"this_property": ["Our DFT code, r²SCAN single point (9 atoms, 96 k-points): 9 s on 4 vCPUs (AMD EPYC).", "Our DFT code, HSE06 single point with band energies, 3 runs (9 atoms, 112 k-points): from 54 s (bands at 1 k-point) to 71 s (bands at 3 k-points) on 16 vCPUs (AMD EPYC), summing to 3.1 min.", "Our DFT code, r²SCAN single point with band energies (9 atoms, 112 k-points, bands at 4 k-points): 10 s on 4 vCPUs (AMD EPYC).", "Our DFT code, r²SCAN DFPT permittivity and Born charges with their ground state (9 atoms, 54 k-points): 4.7 min on 4 vCPUs (AMD EPYC).", "Our DFT code, r²SCAN DFPT Γ-point phonons with their ground state (9 atoms, 54 k-points): 16 min on 4 vCPUs (AMD EPYC).", "pydefect, finite-size charge corrections, 8 runs: 2 to 3 s each on 4 vCPUs (AMD EPYC), summing to 19 s.", "Its runs, timed or not, include those on the perfect crystal, and any on an element, but not those behind its hull of competing phases."]}}